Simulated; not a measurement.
{"formula": "VCoSb", "space_group": "F-43m", "property": "optical response and colour of a metal", "method": {"name": "r²SCAN", "program": "dft", "known_error": "In our tests on 21 metals, its reflectance near 633 nm missed the measured one by 4 percentage points in the median, but by 19 to 28 in copper, TiN and AuAl₂, and in an earlier test by 38 in VN."}, "notes": ["The spectrum is that of independent particles, without local fields or spin–orbit coupling. The free electrons' damping isn't calculated, but taken as 0.1 eV. The transitions between bands are smeared by 0.1 eV, and their lifetimes, which would smooth peaks and dips, are left out.", "A reflectance is a flat surface's at normal incidence, and the colour is that of its mirror reflection in daylight. They and ε are means over polarisations. The film is free-standing and has that mean ε, and the sunlight is AM1.5G. The sphere is far smaller than the wavelength, and a value for a range is a mean over photon energy.", "These are the figures of the magnetic order that is given, and can change much with that order. The plasma energy and colour can be far off if the moments are false.", "The lowest plasmon is taken as the first energy at which ε₁ rises through zero with an ε₂ under 2, or under 5 if that zero is sharp. The strongest peak of energy loss can lie far higher. Over 8 eV ε₁ often grazes zero, so the plasmon can be many eV wide, and another zero could have counted. Its energy hasn't been tested against measurement.", "The remaining notes are on the crystal's structure and ground state.", "r²SCAN puts the magnetic metals Cr, Fe and Co too low in energy beside many of their compounds, so one that has been made can seem unstable, most of all where that element is among its competing phases.", "r²SCAN can give a metal moments that are too large, or that the real one lacks, and can choose the wrong order.", "r²SCAN's large moments on V made several metals' volumes over 5% too large in our tests."], "structure": {"cell": {"a": 5.812}, "sites": [["V", "4a", 0, 0, 0], ["Co", "4c", 0.25, 0.25, 0.25], ["Sb", "4b", 0.5, 0.5, 0.5]], "relaxed_in": "r²SCAN", "starting_structure": "a calculated one from the Materials Project"}, "values": {"unscreened_plasma_energy_of_free_electrons_eV": 1.88, "lowest_plasmon_eV": 17.48, "interband_onset_eV": null, "reflectance_percent": {"450 nm": 51, "550 nm": 47, "633 nm": 48, "650 nm": 48}, "permittivity_at_633_nm": {"ε1": 14, "ε2": 19}, "interband_ε2": {"0.5 eV": 28, "0.75 eV": 12, "1 eV": 9.3, "1.25 eV": 12, "1.5 eV": 14, "2 eV": 19, "3 eV": 20, "5 eV": 7.9}, "colour_CIELAB": {"L*": 75, "a*": 1, "b*": -4, "C*": 4}, "sunlight_absorbed_by_an_opaque_piece_percent": 53, "daylight_through_a_10_nm_film_percent": 22, "absorption_of_a_small_sphere_in_water_um2_per_um3": {"400 to 700 nm": 9.1, "700 to 1350 nm": 3.3}, "mean_interband_ε2_from_800_to_2500_nm": 13}, "ground_state": {"method": "r²SCAN", "program": "dft", "energy_above_hull_meV_per_atom": 53, "magnetic_order": "ferrimagnetic"}, "notes_on_the_results": {"notes": ["The DFT code chose how many empty bands to sum for the spectrum, and its ε₁ includes the higher ones' part at each photon energy. The spectrum's run starts from the saved density of an earlier SCF, which was checked to have the ground state's energy and moments. That SCF may have taken several tries, with other starts or solvers. Those count in the run's time, but not in its input, iterations or warnings.", "The mean ε₁ first rises through zero at 0.70 eV, but with an ε₂ of 15 that is too damped to count as a plasmon. The lowest zero that is sharp, or has little loss, is the plasmon at 17.48 eV.", "Up to 8 eV, the mean ε₂ of the transitions between bands has local peaks of 23 at 2.6 eV and 15 at 4.4 eV. It is already over 1 at 0.3 eV, the lowest energy that is looked at, so no onset is given. A clear window, in which it stays under 1 just above the plasmon, is looked for only where the plasmon lies under 5 eV.", "Between 0.5 and 5 eV, a small sphere of it in water absorbs with its most prominent peak at 4.92 eV, where its cross-section for each volume is 62 μm² per μm³ and ε is −1.3 + 7.9i. The sphere's plasmon needs ε₁ near −3.5 and a small ε₂.", "ε₁ only grazes zero at the plasmon of 17.48 eV, so a small change in ε₁ would remove that crossing. At energies just above the plasmon it stays under 0.04, and it turns negative again at 17.85 eV. Its widest positive stretch after that is from 18.03 eV to the spectrum's end, at 24.00 eV."]}, "run_times": {"this_property": ["r²SCAN single point with independent-particle optics (3 atoms, 16×16×16 k-mesh, k·p interpolation between the k-points, spin-polarised): 2.4 min on 16 vCPUs (Intel Xeon)."]}}